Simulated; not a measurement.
{"title": "A matched pair for the selective deposition of HfO₂: HfCp₂Cl₂, with no inhibitor, on Cu(111) and on HfO₂", "precursor": "HfCp₂Cl₂ [dichlorobis(cyclopentadienyl)hafnium]", "series": ["Selective deposition: each precursor, with no inhibitor, on two surfaces. The first is bare Cu(111), and the second is amorphous HfO₂ with 6.7 OH per nm²", "Selective deposition: HfCp₂Cl₂ [dichlorobis(cyclopentadienyl)hafnium], with no inhibitor, on two surfaces. The first is bare Cu(111), and the second is each member in turn"], "method": "Plane-wave PAW DFT, on periodic slabs. Learned potentials quenched any glass and proposed the poses and paths, and r²SCAN+rVV10 refined the lowest, so it gives the structures, bond lengths and charges. The other functionals' energies are single points on those structures, with hybrids only where the slab has a gap. A lower pose or path may exist, and only a few sorts of first reaction were searched.", "known_errors": "Such calculations failed our test of whether they predict a measured selectivity. A kinetic rule, which we fixed beforehand, turned their energies into a call of growth on one surface, on the other, or with no selectivity. It was right for 22 of 50 published cases (44%), where always saying “no selectivity” is right for 25. Of the 25 selective cases it got 6 and had 3 backwards, and it called 9 of the other 25 selective. Where all the functionals agreed it was right for 19 of 38. On 24 further cases it got 11, as does that same guess. This tests the slabs, the energies and that rule together, and says nothing of any one energy's accuracy. The simpler comparisons of rates that are given here weren't tested themselves, and neither they nor the methods' agreement should be read as a forecast of whether or where a film grows. Each surface is one small, ideal patch, which is taken to stay as it is. A rate is that of the most reactive site that was found, however scarce, so a face with few such sites can seem as reactive as one with many. Steps, grain boundaries, dirt, later reactions, the precursor's decomposition in the gas and the growth of nuclei are left out, so a ratio of first steps' rates isn't a film's selectivity. This method's transition states missed our check against measurements: r²SCAN+rVV10 put 18 of 19, mostly of small molecules on silicon and metals, lower against the gas than experiments do, and was off by 0.38 eV on average (76% of their mean size, or 3.7 decades in a rate at 250 °C), and rev-vdW-DF2 by 0.30 eV (59%). A second check judged r²SCAN+rVV10's mean errors by pass marks that we fixed beforehand. Its measurements are mostly of small molecules, and its desorptions mostly of weakly bound ones, near 200 K. The 55 free-energy barriers to desorption from metals were 22% off, mostly too high, which passes, but is no better than guessing one value for all (rev-vdW-DF2 was 30% off, mostly too low, and misses). Without Au and Ag r²SCAN+rVV10's error is 32%, which would miss. The 31 on bare oxides and graphite were 18% off, which passes (rev-vdW-DF2 was 29% off, and misses). The 20 prefactors of desorption were 1.5 decades off, mostly too high, which only just passes, but is no better than guessing one value for all. The 16 free-energy barriers to a first reaction on metals were 26% off, mostly too low, which misses (rev-vdW-DF2 was 26% off, mostly too low, and misses). The 14 free-energy barriers to a layer's decomposition on metals were 51% off, mostly too high, which misses, and is no better than guessing one value for all (rev-vdW-DF2 was 50% off, and misses). The worst was four times too high, in a perfect layer that left its fragments no free site, and 3 more layers gave no value. The 10 chances that a precursor reacts at a collision were 4.2 decades off, too high in 8, which misses, and is no better than guessing one value for all (rev-vdW-DF2 was 4.0 decades off, too high in 8, and misses). About half of those references are our estimates from the dose that saturates a face, whereas the calculation is for its best site. The 12 chances that H₂ or CH₄ reacts at a collision with a metal were 1.6 decades off, too high in 12, which passes (rev-vdW-DF2 was 1.0 decades off, too high in 10, and passes). The 43 full layers' densities were 27% off, which misses. On metals the outcome was right for 42 of 43 molecules that react on heating, and 18 of 27 that leave whole, which misses. Another 5 of its slowest cases hadn't ended. No rate was checked for a precursor of Mo, Ru or Hf, on a native oxide, or for any precursor on a layer.", "definitions": "Energies are electronic ones, in eV, with no zero-point term. A binding energy, a top and a reaction energy count from the surface and the molecule apart, and are negative where they lie lower. A reaction's top is its highest saddle, or what stands in for one, and its products may lie higher still. Its barrier is that top above the whole molecule's bound state, as it's given. No barrier was searched between that state and the gas or a path's start, so the desorption barrier is taken as the binding's size. A reaction's values are those of the site where its path was followed, and its product may lie lower at another. A table of the fastest reaction's rates takes each method's own fastest at each temperature. A star marks what is bound to the surface, and ·H a molecule or ligand that has taken up a hydrogen.", "rates": {"about": "Rates are by transition-state theory, from each named method's energies on r²SCAN+rVV10's structures, with a value for each temperature. The spread is the range of the methods' logarithms. rev-vdW-DF2 and optB88-vdW are close kin, so their agreement shows little. Gases are ideal, with their translation, rigid rotation, symmetry number and spin. Calculated vibrations are r²SCAN+rVV10's harmonic ones, of the whole molecule and of the surface's light atoms that it engages. A small imaginary one counts as real, and any under 50 cm⁻¹ is raised to that. Estimated vibrations come from a rule of ours, which turns a gas's rigid motions into soft vibrations and is fitted to calculated ones, so their prefactors are only typical ones. On 919 calculated states, most of them outside that fit, it misses the free energy's thermal part by 12% on average (about 13-fold in a rate at 280 °C), and by far more with bulky ligands, so it's shifted to match a like calculated state where there is one. Every site is taken to cover 0.2 nm², to match the calculated one, to ignore its neighbours and to trap each molecule that strikes it while it's empty. Desorption follows from that by detailed balance. “At once” marks a constant over kT/h, about 10¹³ s⁻¹, where this theory fails and no spread is given. A reaction's rate is how fast an unreacted site is converted for good, if that were its only reaction. A product can fall back until its by-product leaves, or until a further step uses it up, which is assumed to take a second. Only the time that a site spends unreacted is counted, so a rate can exceed that step's. An H atom that splits off an arriving molecule on a metal is assumed not to return. The rate includes the wait for a molecule, so it can't exceed the collisions, and methods that all reach that limit may still differ on the barrier. Tunnelling, other conformers and a weakly bound molecule's free gliding are left out, so the spread isn't the whole error. These are single steps on an ideal face, and not rates of growth.", "celsius": [150, 250, 350], "pressures_Pa": {"precursor": 10}}, "surfaces": {"Cu(111)": {"is": "bare Cu(111)", "work_function_eV": {"r²SCAN+rVV10": 4.93}}, "HfO₂": {"is": "amorphous HfO₂ with 6.7 OH per nm²", "note": "This is one patch of 1.2 nm² of one glass, whose sites differ from each other and from other patches'.", "slab's_band_edges_from_the_vacuum_eV": {"r²SCAN+rVV10": {"highest_filled": -5.69, "lowest_empty": -1.4}, "HSE06-D3(BJ)": {"highest_filled": -6.39, "lowest_empty": -1.07}}}}, "precursor_on_the_clean_surfaces": {"Cu(111)": {"cell": "0.88 nm², 64 atoms before the gas, 4×4 k-points and 510 eV", "whole_molecule": {"held_by": "1 bond between its Cl and the face's Cu", "shortest_distances_Å": {"its Cl to the face's Cu": 2.51}, "bader_charge_of_the_bound_molecule_e": -0.02, "binding_energy_eV": {"r²SCAN+rVV10": -1.0, "rev-vdW-DF2": -0.75, "optB88-vdW": -0.94, "spread": "0.25 eV (25%)"}, "vibrations": "calculated", "desorption": {"log10_prefactor_per_second_at_250_C": 17.2, "log10_rate_constant_per_second": {"r²SCAN+rVV10": [6.4, 8.5, 9.9], "rev-vdW-DF2": [9.3, 10.9, 11.9], "optB88-vdW": [7.2, 9.1, 10.4], "spread": [2.9, 2.4, 2.0]}}}, "fastest_reaction_by_r²SCAN+rVV10_at_250_C": {"equation": "HfCp₂Cl₂ → C₁₀H₉Cl₂Hf* + H*, by C–H scission", "doubts": ["Some of these results are doubtful; see the notes after them."], "sort": "scission of one of its C–H bonds", "lengths_at_its_top_Å": {"C–H, parting": 1.64}, "bader_charge_of_the_gas's_atoms_at_its_end_e": -0.86, "barrier_eV": {"r²SCAN+rVV10": 1.09, "rev-vdW-DF2": 1.4, "optB88-vdW": 1.6, "spread": "0.51 eV (47%)"}, "top_eV": {"r²SCAN+rVV10": 0.1, "rev-vdW-DF2": 0.65, "optB88-vdW": 0.67, "spread": "0.57 eV (570%)"}, "reaction_energy_eV": {"r²SCAN+rVV10": -0.9, "rev-vdW-DF2": -0.19, "optB88-vdW": -0.17, "spread": "0.73 eV (81%)"}, "vibrations": "calculated", "log10_prefactor_per_second_at_250_C": 12.1, "notes_on_the_results": {"doubts": ["By r²SCAN+rVV10 at 250 °C its H could return within a second, so its rate holds only if that H is carried off."]}}, "log10_rate_of_the_fastest_reaction_per_site_per_second": {"r²SCAN+rVV10": [1.0, -1.3, -1.3], "rev-vdW-DF2": [-6.1, -6.7, -5.8], "optB88-vdW": [-5.1, -6.6, -5.9], "spread": [7.1, 5.4, 4.6]}, "other_reactions": [{"equation": "HfCp₂Cl₂ → Hf(C₅H₅)₂Cl* + Cl*", "r²SCAN+rVV10": {"top_eV": -0.71, "reaction_energy_eV": -0.88}, "notes_on_the_results": {"doubts": ["At 250 °C its product mostly falls back."]}}, {"equation": "HfCp₂Cl₂ → Hf(C₅H₅)Cl₂* + C₅H₅*", "doubts": ["Some of these results are doubtful; see the notes after them."], "r²SCAN+rVV10": {"top_eV": -0.19, "reaction_energy_eV": -1.23}, "notes_on_the_results": {"doubts": ["At 250 °C its product mostly falls back.", "A stretch of its way has no located saddle, and a higher one may lie there.", "One of its bonds parts where no saddle was located, so its saddle is that of another stage.", "On its path the molecule comes near its periodic image, so the values include that contact."]}}]}, "HfO₂": {"cell": "1.19 nm², 105 atoms before the gas, 1×1 k-points and 540 eV", "whole_molecule": {"held_by": "1 hydrogen bond between its Cl and the face's H", "shortest_distances_Å": {"its Cl to the face's H": 2.49}, "bader_charge_of_the_bound_molecule_e": 0.0, "binding_energy_eV": {"r²SCAN+rVV10": -1.34, "rev-vdW-DF2": -1.17, "optB88-vdW": -1.5, "HSE06-D3(BJ)": -1.7, "ωB97M-V": -1.51, "spread": "0.53 eV (40%)"}, "vibrations": "calculated", "desorption": {"log10_prefactor_per_second_at_250_C": 17.6, "log10_rate_constant_per_second": {"r²SCAN+rVV10": [2.9, 5.8, 7.7], "rev-vdW-DF2": [5.0, 7.4, 9.0], "optB88-vdW": [1.0, 4.2, 6.3], "HSE06-D3(BJ)": [-1.3, 2.3, 4.8], "ωB97M-V": [0.9, 4.1, 6.3], "spread": [6.3, 5.1, 4.2]}}}, "fastest_reaction_by_r²SCAN+rVV10_at_250_C": {"equation": "O–H* + HfCp₂Cl₂ → O–Hf(C₅H₅)₂Cl* + HCl", "sort": "exchange of its Cl with the face's O–H", "lengths_at_its_top_Å": {"O–H, parting": 2.23, "H–Cl, forming": 1.3, "Hf–O, forming": 1.94}, "barrier_eV": {"r²SCAN+rVV10": 0.78, "rev-vdW-DF2": 0.83, "optB88-vdW": 0.82, "HSE06-D3(BJ)": 0.9, "ωB97M-V": 0.9, "spread": "0.12 eV (15%)"}, "top_eV": {"r²SCAN+rVV10": -0.56, "rev-vdW-DF2": -0.34, "optB88-vdW": -0.68, "HSE06-D3(BJ)": -0.8, "ωB97M-V": -0.62, "spread": "0.46 eV (82%)"}, "reaction_energy_with_the_by_product_in_the_gas_eV": {"r²SCAN+rVV10": -0.27, "rev-vdW-DF2": -0.13, "optB88-vdW": -0.38, "HSE06-D3(BJ)": -0.49, "ωB97M-V": -0.35, "spread": "0.36 eV (133%)"}, "desorption_barrier_of_the_by_product_eV": {"r²SCAN+rVV10": 0.51, "rev-vdW-DF2": 0.46, "optB88-vdW": 0.53, "HSE06-D3(BJ)": 0.53, "ωB97M-V": 0.43, "spread": "0.10 eV (20%)"}, "vibrations": "calculated", "log10_prefactor_per_second_at_250_C": 13.4}, "log10_rate_of_the_fastest_reaction_per_site_per_second": {"r²SCAN+rVV10": [3.8, 3.9, 3.6], "rev-vdW-DF2": [3.3, 2.8, 2.3], "optB88-vdW": [3.5, 4.0, 4.0], "HSE06-D3(BJ)": [2.6, 4.0, 4.0], "ωB97M-V": [2.9, 4.0, 3.9], "spread": [1.2, 1.2, 1.7]}, "other_reactions": [{"equation": "HfCp₂Cl₂ → Hf(C₅H₅)₂Cl* + Cl*", "doubts": ["Some of these results are doubtful; see the notes after them."], "r²SCAN+rVV10": {"top_eV": -0.78, "reaction_energy_eV": -1.45}, "notes_on_the_results": {"doubts": ["At 250 °C its product mostly falls back.", "Another proposed path, which might be lower, came to nothing in DFT."]}}, {"equation": "O–H* + HfCp₂Cl₂ → O–Hf(C₅H₅)Cl₂* + CpH", "r²SCAN+rVV10": {"top_eV": -0.71, "reaction_energy_with_the_by_product_in_the_gas_eV": -1.41}}, {"equation": "HfCp₂Cl₂ → HfC₁₀H₁₀Cl* + Cl*", "doubts": ["Some of these results are doubtful; see the notes after them."], "r²SCAN+rVV10": {"top_eV": -0.25, "reaction_energy_eV": -1.44}, "notes_on_the_results": {"doubts": ["At 250 °C its product mostly falls back.", "One of its bonds parts where no saddle was located, so its saddle is that of another stage."]}}]}}, "comparison": {"about": "These are calculated steps on ideal slabs, and no forecast of whether or where a film grows, even where the methods agree. A rule that we built on such steps called 22 of 50 published cases of selective deposition rightly (44%), where always saying “no selectivity” gets 25. What follows comes from the same states as the rates above. The precursor's uptake is how often an empty site gains it for at least a second. Where the bound molecule stays that long, every collision is assumed to count, less any that a calculated saddle before that state turns back. Otherwise it's the collisions times the chance of its likeliest reaction that leaves its central atom there. It has a range where a product can fall back or carry that atom off, or where the whole molecule, if it ignored its neighbours, would fill most sites but leaves within a second, as the further step that uses that state up takes a second or no time. Where r²SCAN+rVV10 has a by-product leave within that second, its calculated exit is the further step, and gives no range.", "log10_of_the_precursor's_uptake_on_Cu(111)_over_that_on_HfO₂": {"r²SCAN+rVV10": ["-3.1 to 0.0", "-5.2 to 0.1", "-4.9 to 0.2"], "rev-vdW-DF2": ["-9.4 to -2.5", "-9.4 to -2.3", "-8.1 to -2.1"], "optB88-vdW": ["-9.2 to -2.0", "-10.7 to -2.6", "-9.9 to -2.9"], "spread": [6.3, 5.5, 5.0]}, "at_250_C": "By r²SCAN+rVV10, on Cu(111) the precursor is taken up by reacting (HfCp₂Cl₂ → C₁₀H₉Cl₂Hf* + H*, by C–H scission), at about 10^-1 s⁻¹, or at about 10^4 s⁻¹ if the product of another path (HfCp₂Cl₂ → Hf(C₅H₅)₂Cl* + Cl*), which can fall back, is used up at once. On Cu(111) that holds only if the H that it loses doesn't return, which is unlikely unless it reacts further, as the step is uphill in free energy even with that H gone as H₂. On HfO₂ the precursor is taken up by reacting (O–H* + HfCp₂Cl₂ → O–Hf(C₅H₅)₂Cl* + HCl), at about 10^4 s⁻¹. Its calculated uptake is left undecided between the two by r²SCAN+rVV10, but at least tenfold faster on HfO₂ by rev-vdW-DF2 and optB88-vdW."}, "run_times": {"about": "Measured hours of all the calculations that this pair draws on, most of which other records share. A card is a GPU.", "programs": ["dft", "dft", "PET-MAD-S 1.6.0", "simple-dftd3 1.7"], "r²SCAN+rVV10": {"core_hours": 941.96, "card_hours": 0.29}, "rev-vdW-DF2": {"core_hours": 39.41}, "optB88-vdW": {"core_hours": 37.76}, "HSE06-D3(BJ)": {"core_hours": 0.12, "card_hours": 0.14}, "ωB97M-V": {"core_hours": 0.32, "card_hours": 0.35}, "searches, and other runs": {"core_hours": 206.27, "card_hours": 0.17}}}